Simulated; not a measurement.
{"material": "amorphous Ti₅₆Ni₃₂Fe₁₂", "nominal_atomic_percent": {"Fe": 12.0, "Ni": 32.0, "Ti": 56.0}, "how_its_cells_were_made": "The learned potential PET-OMat-S 1.0 cooled 6 melts of about 100 atoms (starting temperature 1600 to 1700 K) at 12 to 14 K/ps, with its pressure corrected to DFT's, to 45% of their starting temperature, and then to 300 K in a few ps. VASP, in r²SCAN at one k-point, with collinear spin from a ferromagnetic start, then relaxed each glass's atoms and volume at 0 K. So fast a quench leaves more disorder than a real glass has, and the composition may really crystallise or unmix.", "cell": "Number 5 of 6. One cell's values scatter about the glass's.", "atoms_in_the_cell": {"Fe": 12, "Ni": 32, "Ti": 56}, "structure": {"method": "A learned potential's quench, relaxed in r²SCAN by VASP.", "cubic_cell_side_angstrom": 11.207, "positions_angstrom": {"Fe": [[10.56, 0.27, 6.85], [3.54, 1.67, 6.63], [6.49, 1.69, 1.39], [2.3, 9.27, 7.45], [5.21, 9.02, 3.38], [3.12, 7.58, 3.28], [1.69, 1.03, 10.13], [0.91, 0.34, 2.89], [3.18, 8.58, 5.41], [4.58, 7.27, 10.14], [3.63, 4.06, 0.11], [5.67, 1.82, 5.79]], "Ni": [[4.12, 6.19, 5.4], [9.27, 4.88, 7.71], [8.6, 3.12, 1.44], [8.64, 4.68, 5.3], [9.49, 3.02, 3.81], [6.44, 0.58, 9.99], [8.12, 2.43, 8.73], [1.06, 8.86, 3.87], [7.32, 8.62, 8.04], [7.44, 5.02, 9.17], [4.69, 8.85, 7.72], [8.55, 5.51, 0.22], [10.57, 6.68, 6.67], [11.01, 8.68, 10.65], [1.33, 4.38, 1.37], [1.48, 3.36, 5.74], [7.24, 7.27, 10.13], [10.54, 11.1, 10.73], [10.31, 10.33, 4.38], [0.9, 6.34, 2.91], [4.15, 0.54, 1.79], [0.78, 3.04, 3.33], [6.98, 4.94, 1.87], [3.16, 6.96, 7.58], [6.39, 5.72, 5.39], [10.63, 1.81, 9.3], [3.99, 10.78, 10.83], [4.8, 3.82, 4.65], [6.73, 10.61, 4.84], [9.77, 8.87, 8.17], [5.11, 4.24, 9.14], [3.18, 2.9, 8.88]], "Ti": [[10.22, 4.84, 2.21], [2.38, 2.11, 1.6], [1.7, 10.98, 5.76], [0.46, 5.93, 10.93], [10.98, 4.74, 5.06], [7.95, 6.33, 3.5], [9.42, 6.74, 9.38], [5.67, 5.58, 11.14], [8.56, 1.1, 11.12], [5.63, 2.12, 8.17], [3.48, 0.05, 8.5], [2.96, 1.89, 4.3], [8.64, 9.71, 6.04], [5.65, 1.03, 3.53], [5.93, 8.2, 5.58], [5.71, 9.36, 9.9], [1.7, 6.66, 5.55], [8.89, 0.11, 8.44], [2.93, 10.32, 3.24], [4.41, 1.9, 10.79], [2.63, 4.7, 3.65], [7.99, 1.37, 5.82], [1.33, 1.87, 7.67], [0.58, 10.39, 8.77], [0.8, 7.46, 8.52], [9.96, 2.78, 7.07], [6.36, 10.76, 7.41], [6.91, 3.27, 10.82], [1.34, 3.26, 10.39], [9.44, 7.41, 1.29], [6.92, 4.01, 6.88], [10.88, 1.89, 1.31], [2.99, 5.55, 9.47], [8.55, 9.41, 10.6], [7.1, 3.46, 3.81], [1.17, 8.19, 1.37], [4.35, 10.68, 5.66], [2.73, 8.61, 9.93], [10.24, 7.51, 4.03], [7.96, 9.17, 3.24], [1.68, 10.7, 0.59], [8.51, 0.92, 2.87], [5.65, 6.48, 8.06], [6.38, 10.64, 1.21], [0.12, 8.95, 6.23], [0.59, 4.75, 8.12], [6.61, 7.85, 1.18], [4.81, 3.48, 2.05], [3.14, 6.18, 1.1], [10.25, 10.09, 1.88], [3.52, 4.28, 6.82], [5.17, 6.17, 3.18], [10.95, 1.46, 4.77], [9.71, 3.87, 10.18], [8.21, 6.83, 6.6], [4.04, 8.84, 1.12]]}}, "density": {"method": "The volume that VASP's r²SCAN gave after the learned potential's quench.", "known_error": "Against 31 measured amorphous metals it was 3% high on average, and its root-mean-square error in a change was 9%.", "g_per_cm3": 6.17}}